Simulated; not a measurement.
{"formula": "Sn2P2S6", "space_group": "Pc", "property": "relaxed structure and ground state", "method": {"name": "vdW-DF2", "program": "VASP 6.6.1", "in_general": "The crystal is relaxed with density functional theory in VASP, a plane-wave PAW code, using vdW-DF2, a nonlocal van der Waals functional, with spin. DFT starts from a learned potential's guess (PET-MAD or PET-OMat) where that lies near the starting structure, and from the starting structure too where the guess goes far. A few collinear magnetic orders are tried wherever a moment survives, and the relaxation keeps the starting symmetry unless such an order lowers it. All this is at 0 K, for perfectly ordered crystals, without zero-point energy, spin–orbit coupling or a Hubbard U. VASP gives the energies, forces and stresses, and our own optimiser moves the atoms and the cell, with the stress corrected for the finite cutoff."}, "notes": ["Its formula, as written here, counts as 2 formula units."], "values": {"volume_Å3_per_atom": 26.55, "density_g_per_cm3": 3.08, "formation_energy_eV_per_atom": -0.409, "band_gap_eV": 2.13, "least_direct_gap_eV": 2.25, "magnetic_order": "none"}, "structure": {"cell": {"a": 6.892, "b": 7.771, "c": 11.939, "beta": 123.86}, "sites": [["Sn", "2a", 0, 0.1135, 0], ["Sn", "2a", 0.4727, 0.3646, 0.5157], ["P", "2a", 0.0856, 0.3637, 0.6464], ["P", "2a", 0.3371, 0.1439, 0.7783], ["S", "2a", 0.1192, 0.0504, 0.2648], ["S", "2a", 0.3084, 0.4496, 0.1533], ["S", "2a", 0.4893, 0.0634, 0.6768], ["S", "2a", 0.5676, 0.2354, 0.9706], ["S", "2a", 0.8578, 0.2539, 0.4586], ["S", "2a", 0.9209, 0.4531, 0.7367]], "relaxed_in": "vdW-DF2", "starting_structure": "a measured one from the Crystallography Open Database", "before_relaxation": {"space_group": "Pc", "cell": {"a": 6.513, "b": 7.488, "c": 11.31, "beta": 124}, "sites": [["Sn", "2a", 0, 0.1144, 0], ["Sn", "2a", 0.4363, 0.3755, 0.5009], ["P", "2a", 0.0682, 0.3608, 0.6566], ["P", "2a", 0.322, 0.1447, 0.7904], ["S", "2a", 0.0979, 0.052, 0.278], ["S", "2a", 0.2975, 0.4483, 0.1672], ["S", "2a", 0.4813, 0.0633, 0.6877], ["S", "2a", 0.5606, 0.2437, 0.9879], ["S", "2a", 0.8361, 0.2511, 0.4628], ["S", "2a", 0.8992, 0.4462, 0.7518]]}}, "measured": ["Measured at an unlisted temperature: a = 6.513 Å, b = 7.488 Å, c = 11.310 Å and β = 124.00° (Zeitschrift für Naturforschung B 29, 312, 1974; COD 7222638). The relaxed volume is 16.1% larger. In the measured cell, the relaxed fractional coordinates put every atom within 0.24 Å of its measured place."], "notes_on_the_results": {"notes": ["Relaxed Sn₂P₂S₆ (its formula unit is taken as SnPS₃): space group Pc, 20 atoms in the primitive cell, 26.55 Å³ per atom, 3.08 g/cm³", "Neighbours: Sn1 and Sn2 have 5 S at 2.81 to 3.28 Å [more S from 3.51 Å]. P1 and P2 have 3 S at 2.06 to 2.09 Å and 1 P at 2.32 Å. S1 and S6 have 1 P at 2.07 Å and 1 Sn at 2.81 to 2.83 Å (P–S–Sn 88 to 94°). S2 has 1 P at 2.08 Å and 2 Sn at 2.85 and 3.22 Å. S3, S4 and S5 have 1 P at 2.06 to 2.09 Å and 2 Sn at 2.96 to 3.28 Å. The shortest Sn–P distance is 3.44 Å.", "DFT ends in this structure both from the starting structure and from a learned potential's guess.", "Formation energy: −0.409 eV per atom, from grey Sn (space group Fd-3m), black P (space group Cmce; measured enthalpies usually start from red P or else from white P, which lies higher) and orthorhombic S₈ (space group Fddd).", "Magnetism: no moments survive from a start with parallel spins.", "Band gap (vdW-DF2): 2.13 eV, indirect, from a point near k = (0, 0.25, 0) to a point near k = (0.5, 0.26, 0). The least direct gap is 2.25 eV, at a point near k = (0.5, 0.33, 0). Here k is in the reciprocal axes of the conventional cell."]}, "run_times": {"this_calculation": ["VASP, vdW-DF2 single point, 2 runs (20 atoms, 12 k-points, spin-polarised, light settings): 68 to 74 s each on 32 vCPUs (Intel Xeon).", "The learned potential PET-OMat, finite-difference Hessian to precondition DFT's relaxation, 3 runs (20 atoms): 10 to 17 s each on 4 vCPUs, summing to 37 s.", "VASP, vdW-DF2 relaxation, 3 runs (20 atoms): from 2.9 min (36 k-points, 3 steps) to 4.4 min (12 k-points, 8 steps) on 32 vCPUs (Intel Xeon), summing to 11 min.", "VASP, vdW-DF2 single point with band energies (20 atoms, 24 k-points, bands at 107 k-points): 5.0 min on 32 vCPUs (Intel Xeon).", "Together these used 9.9 vCPU-hours."]}}